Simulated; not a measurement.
{"formula": "Ga2GeSe", "space_group": "I-42d", "property": "Seebeck coefficient against doping and temperature", "of": {"carriers": "electrons"}, "method": {"name": "Boltzmann equation at a constant relaxation time, on HSE06's bands with spin–orbit coupling, as our own script fitted them to its levels and r²SCAN's", "program": "Our DFT code and BoltzTraP2 26.3.1", "known_error": "In our tests on 16 doped crystals with gaps under 1 eV in r²SCAN, it missed 66 measured coefficients by 20 μV/K in the median, and nine in ten by under 70."}, "notes": ["BoltzTraP2 interpolated the bands from 224 k-points that symmetry leaves distinct, and misses further points near the edges by about 1 meV.", "Each mass is that of one parabolic band with as many electrons and the same conductivity or Seebeck coefficient.", "The values without an axis are for grains of all orientations side by side.", "While one sign of carrier conducts, the coefficient depends on how the relaxation time changes with energy, and not on its length. The second set of values has scattering in proportion to the density of states, which in doped crystals missed measurements by more, nearly always falling short, and sometimes had the wrong sign.", "Doping only moves the Fermi level in the static crystal's bands, which is crude at 10²¹ per cm³. Phonon drag and polarons are left out, and whether the crystal can be so doped or so heated isn't calculated."], "caution": "Some of these results are doubtful; see the notes after them.", "structure": {"cell": {"a": 5.728, "c": 11.579}, "sites": [["Ga", "8d", 0.2283, 0.25, 0.125], ["Ge", "4a", 0, 0, 0], ["Se", "4b", 0, 0, 0.5]], "relaxed_in": "r²SCAN", "starting_structure": "a calculated one from the Alexandria database"}, "values": {"net_doping_per_cm3": [1e+18, 1e+19, 1e+20, 1e+21], "seebeck_coefficient_microvolt_per_K": {"300 K": [-164, -50, -72, null], "600 K": [-256, -116, -124, null], "900 K": [-355, -208, -168, null]}, "seebeck_coefficient_with_scattering_by_density_of_states_microvolt_per_K": {"300 K": [-116, -19, 33, null], "600 K": [-191, -42, 54, null], "900 K": [-250, -80, 34, null]}, "seebeck_coefficient_by_axis_microvolt_per_K": {"a": {"300 K": [-164, -50, -71, null], "600 K": [-255, -116, -122, null], "900 K": [-354, -206, -166, null]}, "c": {"300 K": [-164, -50, -73, null], "600 K": [-256, -118, -127, null], "900 K": [-358, -212, -170, null]}}, "conductivity_over_relaxation_time_1e18_per_ohm_m_s": {"300 K": [0.37, 3.0, 16, null], "600 K": [0.33, 2.7, 16, null], "900 K": [0.27, 2.3, 15, null]}, "conductivity_over_relaxation_time_by_axis_1e18_per_ohm_m_s": {"a": {"300 K": [0.37, 3.0, 16, null], "600 K": [0.33, 2.7, 16, null], "900 K": [0.27, 2.3, 15, null]}, "c": {"300 K": [0.36, 2.9, 17, null], "600 K": [0.33, 2.7, 17, null], "900 K": [0.27, 2.3, 16, null]}}, "undoped_seebeck_coefficient_microvolt_per_K": {"900 K": -470}, "undoped_seebeck_coefficient_with_scattering_by_density_of_states_microvolt_per_K": {"900 K": -600}, "undoped_seebeck_coefficient_by_axis_microvolt_per_K": {"a": {"900 K": -467}, "c": {"900 K": -477}}, "undoped_conductivity_over_relaxation_time_1e18_per_ohm_m_s": {"900 K": 0.0051}, "undoped_conductivity_over_relaxation_time_by_axis_1e18_per_ohm_m_s": {"a": {"900 K": 0.0051}, "c": {"900 K": 0.005}}, "undoped_carriers_of_each_sign_per_cm3": {"900 K": 1.6e+16}, "fermi_level_above_the_conduction_band_bottom_eV": {"300 K": [0.04, 0.21, 0.46, null], "600 K": [-0.01, 0.18, 0.43, null], "900 K": [-0.09, 0.13, 0.39, null]}, "conductivity_mass_in_electron_masses": {"300 K": [0.076, 0.095, 0.17, null], "600 K": [0.085, 0.1, 0.17, null], "900 K": [0.1, 0.12, 0.18, null]}, "seebeck_mass_in_electron_masses": {"300 K": [0.069, 0.078, 0.53, null], "600 K": [0.077, 0.1, 0.51, null], "900 K": [0.11, 0.16, 0.52, null]}, "highest_power_factor_over_relaxation_time_1e10_W_per_m_K2_s": {"300 K": 9.9, "600 K": 32, "900 K": 62}, "doping_at_that_power_factor_per_cm3": {"300 K": 1e+20, "600 K": 2e+20, "900 K": 2e+20}, "seebeck_coefficient_at_that_power_factor_microvolt_per_K": {"300 K": -66, "600 K": -110, "900 K": -140}, "with_a_coefficient_of_at_least_100_microvolt_per_K": {"highest_power_factor_over_relaxation_time_1e10_W_per_m_K2_s": {"300 K": 1.0}, "doping_at_that_power_factor_per_cm3": {"300 K": 2e+18}, "seebeck_coefficient_at_that_power_factor_microvolt_per_K": {"300 K": -131}}, "gap_of_these_bands_eV": 1.14}, "ground_state": {"method": "r²SCAN", "program": "our DFT code", "energy_above_hull_meV_per_atom": 0, "magnetic_order": "none"}, "repeats": [{"of": "Boltzmann transport at a constant relaxation time", "report": ["Where the record gives no value, any figure that this repeat has for it isn't a value either.", "VASP repeated HSE06, without spin–orbit coupling and on a coarser k-mesh, at 30 of the fit's k-points, chiefly those near the carriers' band edges. Its levels near the edges there differ from our DFT code's by up to 26 meV, and the fit was made again with those differences added. What the finer mesh and the coupling do to the bands is still our DFT code's, and is unchecked. The interpolation, the sums and what is assumed of the scattering are the same for both codes.", "The bands then have a gap of 1.12 eV.", "At the same dopings, the Seebeck coefficients in μV/K are −162, −49, −71 and none at 300 K; −252, −112, −121 and none at 600 K; −347, −201, −165 and none at 900 K.", "Undoped, the coefficient is −718 at 600 K; −460 at 900 K.", "The doped conductivities over the relaxation time, in 10¹⁸/(Ω m s), are 0.37, 3.0, 17 and none at 300 K; 0.34, 2.8, 16 and none at 600 K; 0.28, 2.4, 16 and none at 900 K."], "run_times": {"this_calculation": ["Our DFT code, HSE06 single point with band energies, 5 runs (8 atoms, 16 k-points, bands at 6 k-points): 13 to 18 s each on 16 vCPUs (AMD EPYC), summing to 79 s.", "BoltzTraP2, band interpolation and Boltzmann transport (8 atoms, 16 bands, 224 irreducible k-points): 11 s on 4 vCPUs (AMD EPYC).", "BoltzTraP2, band interpolation and search for valleys (8 atoms, 16 bands, 224 irreducible k-points): 10 s on 4 vCPUs (AMD EPYC)."]}}], "notes_on_the_results": {"notes": ["The bands are r²SCAN's, corrected by a fit to HSE06's own levels at 44 k-points. Near the edges the fit misses a point that is left out of it by about 3 meV, on average.", "The bands have a gap of 1.14 eV, against a gap of 0.75 eV in r²SCAN with spin–orbit coupling.", "Within 0.3 eV of their bottom, the conduction bands have minima at Γ (one valley).", "The undoped values hang on the gap, and the coefficient above all on the assumption that electrons and holes have the same relaxation time. At 900 K they hold only for a perfect crystal, since a real one's defects can outnumber so few carriers. At 300 and 600 K the gap is too wide for the sums to give them.", "A null Seebeck coefficient at one doping is where the Fermi level would lie over 0.5 eV beyond the gap, which wasn't calculated.", "The highest power factor is sought among the dopings of 10¹⁷ to 10²¹ per cm³ that give the coefficient the carriers' own sign, and leave the Fermi level within 0.5 eV of the gap. At 300, 600 and 900 K it is still rising at one of those limits. At 300 K its coefficient is under 100 μV/K in size, so the carriers' own conduction of heat would leave a poor thermoelectric.", "The remaining notes are on the crystal's structure and ground state.", "At its size, the gap in r²SCAN is typically 20 to 40% too narrow, by our tests, and can be under half the real one."]}, "run_times": {"this_property": ["Our DFT code, r²SCAN+SOC single point with band energies, 5 runs (8 atoms, 5×5×5 k-mesh): from 11 s (bands at 7 k-points) to 35 s (bands at 100 k-points) on 16 vCPUs (AMD EPYC), summing to 1.8 min.", "Our DFT code, r²SCAN+SOC single point with band energies (8 atoms, 5×5×5 k-mesh, bands at 5 k-points): 21 s on 4 vCPUs (AMD EPYC).", "Our DFT code, HSE06+SOC single point with band energies, 2 runs (8 atoms, 16 k-points, light settings): 2.9 min (bands at 17 k-points) and 3.3 min (bands at 22 k-points) on 16 vCPUs (AMD EPYC).", "BoltzTraP2, band interpolation and Boltzmann transport (8 atoms, 16 bands, 224 irreducible k-points): 11 s on 4 vCPUs (AMD EPYC).", "BoltzTraP2, band interpolation and search for valleys (8 atoms, 16 bands, 224 irreducible k-points): 9 s on 4 vCPUs (AMD EPYC)."]}}